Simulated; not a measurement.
{"formula": "SmScHgTl", "space_group": "F-43m", "property": "vacancy", "of": {"defect": "Sm vacancy", "charge": 0}, "method": {"name": "r²SCAN supercell, relaxed in a fixed cell", "program": "our DFT code", "known_error": "In 25 pure metals the vacancy's energy was 0.3 eV from the measured one on average and up to 1.1 eV off; no alloy or metallic compound was checked, and of magnetic compounds only two oxides, whose O vacancies were 0.3 and 0.9 eV too high."}, "notes": ["It is in a ferromagnetic supercell of 48 atoms that repeats every 10.4 Å.", "The 4f electrons of Sm are held in the core, so their moments are left out, and their number can't change beside a vacancy.", "In the compound the chemical potential of Sm is at most its element's, and wherever it is lower, the vacancy costs less by as much.", "The values leave out spin–orbit coupling.", "The remaining notes are on the crystal's structure and ground state.", "Sm is calculated as trivalent, with its 4f electrons held in the core, so their moment and levels are left out. Its PAW file is pslibrary's, regenerated with an added f projector that was set by agreement with VASP.", "The ground state's values with spin–orbit coupling are our DFT code's without it, plus the changes that VASP finds in r²SCAN, since our DFT code can't add it with our PAW files that hold 4f electrons in the core.", "r²SCAN can give a metal moments that are too large, or that the real one lacks, and can choose the wrong order."], "values": {"formation_energy_with_its_atom_put_in_its_element_eV": 1.44, "the_same_with_no_atom_moved_eV": 2.02, "element_as": "rhombohedral Sm (space group R-3m)", "change_of_net_moment_without_4f_moments_muB": -2.1}, "structure": {"cell": {"a": 7.364}, "sites": [["Sm", "4a", 0, 0, 0], ["Sc", "4b", 0.5, 0.5, 0.5], ["Hg", "4c", 0.25, 0.25, 0.25], ["Tl", "4d", 0.75, 0.75, 0.75]], "relaxed_in": "r²SCAN", "starting_structure": "a calculated one from the Alexandria database"}, "ground_state": {"method": "r²SCAN", "program": "our DFT code", "energy_above_hull_meV_per_atom": 38, "magnetic_order_without_4f_moments": "ferromagnetic"}, "notes_on_the_results": {"notes": ["Relaxing moves the nearest atoms: 4 Hg by 0.38 Å inwards on average; 4 Tl by 0.27 Å inwards on average; 6 Sc by under 0.01 Å.", "A learned potential (PET-OMat) gave DFT its first guess, and found no other low minimum by pushing the atoms around this vacancy. From the undistorted crystal, DFT reached the same energy."]}, "run_times": {"this_property": ["The learned potential PET-OMat, relaxations of a supercell with a vacancy (47 atoms, 1 defect position): 26 s on 16 vCPUs (AMD EPYC).", "Our DFT code, r²SCAN relaxation in a fixed cell, 3 runs (18 k-points, spin-polarised): from 43 s (48 atoms, 3 steps) to 96 s (47 atoms, 4 steps) on 16 vCPUs, summing to 3.5 min.", "Our DFT code, r²SCAN single point, 2 runs (4 atoms, spin-polarised): 20 s (6×6×6 k-mesh) and 56 s (12×12×12 k-mesh) on 4 vCPUs (Intel Xeon).", "Our DFT code, r²SCAN single point, 2 runs (47 atoms, spin-polarised): 98 s (18 k-points) and 10 min (144 k-points) on 16 vCPUs (Intel Xeon).", "Together these used 4.3 vCPU-hours.", "Its runs, timed or not, include those on the perfect crystal, but not any shared ones behind its element's energy."]}}